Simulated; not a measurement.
{"formula": "C10H8Br2CuI2N2", "space_group": "C2/c", "property": "Bader charges", "method": {"name": "r²SCAN+rVV10, with Bader's analysis of the density", "program": "our DFT code", "known_error": "In our tests on over 100 crystals, our DFT code's and VASP's mean charges of an element differed by 0.01 e in the median, and by about 0.3 e at most, in perchlorates, where our DFT code's match a calculation with all the electrons."}, "notes": ["Sites are numbered by element in the order of the structure's list, and are given only where an element's atoms differ by 0.05 e or more.", "A Bader charge is not an oxidation state: in a salt it's usually smaller, and in an alloy it also counts how the atoms share the space.", "Our own script averages the atoms' charges, and gives any maximum of the density on a bond between two like atoms of a non-metal or metalloid to those atoms.", "The values leave out spin–orbit coupling.", "The remaining notes are on the crystal's structure and ground state.", "Without a U, the gap in r²SCAN+rVV10 of a compound with moments on an open d shell can be several times too narrow.", "r²SCAN+rVV10 can choose the wrong magnetic order, or give one to a crystal that really has none."], "values": {"mean_charges_e": {"N": -1.32, "H": 0.1, "Cu": 0.92, "C": 0.17, "I": 0.18, "Br": -0.56}, "charges_of_unlike_sites_e": {"C1": -0.02, "C2": 0.03, "C3": -0.01, "C4": 0.34, "C5": 0.49}, "mean_basin_volumes_Å3": {"N": 11.7, "H": 6.5, "Cu": 12.6, "C": 10.8, "I": 46.2, "Br": 36.9}}, "structure": {"cell": {"a": 15.289, "b": 7.921, "c": 12.736, "beta": 109.16}, "sites": [["N", "8f", 0.1741, 0.0685, 0.0278], ["H", "8f", 0.0404, 0.3092, 0.5884], ["H", "8f", 0.052, 0.0428, 0.6928], ["H", "8f", 0.116, 0.3287, 0.4405], ["H", "8f", 0.2021, 0.0765, 0.4081], ["Cu", "4c", 0.25, 0.25, 0], ["C", "8f", 0.0784, 0.2037, 0.5706], ["C", "8f", 0.0842, 0.0543, 0.6292], ["C", "8f", 0.1201, 0.2145, 0.4889], ["C", "8f", 0.1328, 0.0797, 0.1049], ["C", "8f", 0.1675, 0.0756, 0.4701], ["I", "8f", 0.1409, 0.3109, 0.1896], ["Br", "8f", 0.1181, 0.354, 0.8499]], "relaxed_in": "r²SCAN+rVV10", "starting_structure": "a measured one from the Crystallography Open Database"}, "ground_state": {"method": "r²SCAN+rVV10", "program": "our DFT code", "energy_above_hull_meV_per_atom": 301, "magnetic_order": "antiferromagnetic"}, "run_times": {"this_property": ["Our DFT code, r²SCAN+rVV10 single point with Bader charges (50 atoms, 64 k-points, spin-polarised): 3.5 min on 16 vCPUs (Intel Xeon)."]}}